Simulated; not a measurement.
{"formula": "KCuO", "space_group": "I4/mmm", "property": "elastic stiffness", "method": {"name": "r²SCAN, from the stresses under strains of about 1% with the atoms relaxed, at 0 K", "program": "dft", "known_error": "In our tests of r²SCAN on semiconductors and insulators without moments, the bulk modulus was typically 6% from the measured one (167 crystals), and the shear modulus 4%, mostly too high (57)."}, "notes": ["The constants are the independent ones, in Voigt's notation, with x along a and y in the plane of a and b.", "The first three moduli are a polycrystal's, as Hill's means of Reuss's and Voigt's bounds, and they give the sound speeds and the Debye temperature. The hydrostatic bulk modulus is a single crystal's, in the limit of zero pressure. The minimum conductivity is Cahill's estimate of what vibrations alone would carry in the same solid fully disordered, at high temperature, and isn't the crystal's.", "An elastically stable crystal can still have unstable vibrations.", "The remaining notes are on the crystal's structure and ground state.", "r²SCAN puts Cu's and Ag's filled d levels too high, so such a compound's gap is typically 0.8 to 1.5 eV too narrow, and can close."], "values": {"bulk_modulus_GPa": 35.5, "shear_modulus_GPa": 15.3, "young_modulus_GPa": 40.1, "poisson_ratio": 0.31, "elastically_stable": true, "elastic_constants_GPa": {"C11": 63.2, "C12": 29.5, "C13": 17.3, "C33": 65.3, "C44": 9.0, "C66": 23.6}, "density_g_per_cm3": 3.36, "hydrostatic_bulk_modulus_GPa": 35.4, "bulk_modulus_bounds_GPa": [35.4, 35.5], "shear_modulus_bounds_GPa": [13.8, 16.8], "universal_anisotropy_index": 1.1, "bulk_over_shear_modulus": 2.32, "young_moduli_along_x_y_z_GPa": [48.0, 48.0, 58.8], "linear_compressibilities_along_x_y_z_per_TPa": [8.8, 8.8, 10.7], "longitudinal_sound_speed_km_per_s": 4.08, "transverse_sound_speed_km_per_s": 2.13, "mean_sound_speed_km_per_s": 2.39, "debye_temperature_K": 264, "minimum_lattice_thermal_conductivity_W_per_m_K": 0.64}, "measured": ["Measured on KCuO (KAgO type, I-4m2): density 3.32 g/cm³ (X-ray density).", "Measured on KCuO (KAgO type, I-4m2): density 3.27 g/cm³ (directly measured density)."], "structure": {"cell": {"a": 9.247, "c": 5.486}, "sites": [["K", "8i", 0.3105, 0, 0], ["Cu", "8h", 0.3608, 0.3608, 0], ["O", "8j", 0.2218, 0.5, 0]], "relaxed_in": "r²SCAN", "starting_structure": "a calculated one from the Materials Project"}, "ground_state": {"method": "r²SCAN", "program": "dft", "energy_above_hull_meV_per_atom": 0, "magnetic_order": "none"}, "notes_on_the_results": {"notes": ["The remaining notes are on the crystal's structure and ground state.", "The crystal's relaxation began in space group I-4m2 with 12 atoms in the primitive cell, and ended within 0.03 Å of the higher symmetry of space group I4/mmm."]}, "run_times": {"this_property": ["r²SCAN relaxation in a fixed cell for the elastic constants, 4 runs (12 atoms, 96 k-points): from 11 s (4 steps) to 15 s (3 steps) on 16 vCPUs (AMD EPYC), summing to 53 s.", "r²SCAN relaxation in a fixed cell for the elastic constants (12 atoms, 96 k-points, 1 step): 16 s on 4 vCPUs (AMD EPYC).", "Together these used 15 vCPU-minutes."]}}